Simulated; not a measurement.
{"formula": "Ag2RuF8", "space_group": "C2/m", "property": "band gap", "method": {"name": "HSE06, without phonons or spin–orbit coupling", "program": "dft", "known_error": "In our tests HSE06 left no gap in two magnets that are measured to have one of about 1 eV or more."}, "notes": ["The calculation keeps the crystal's symmetry, so it could miss a gap that needs orbitals or charges to order, or atoms to pair.", "Spin–orbit coupling, which is left out, can open a gap in a partly filled 4d or 5d shell.", "The remaining notes are on the crystal's structure and ground state.", "Without a U, r²SCAN can turn an insulating oxide or halide with moments into a metal.", "r²SCAN can give a metal moments that are too large, or that the real one lacks, and can choose the wrong order."], "caution": "The crystal's structure or ground state is in some doubt; see the notes after the results.", "structure": {"cell": {"a": 9.942, "b": 7.578, "c": 4.384, "beta": 91.17}, "sites": [["Ag", "4i", 0.3758, 0, 0.2441], ["Ru", "2a", 0, 0, 0], ["F", "4i", 0.1488, 0, 0.271], ["F", "4i", 0.395, 0, 0.7448], ["F", "8j", 0.0859, 0.1765, 0.7785]], "relaxed_in": "r²SCAN", "starting_structure": "a calculated one from the Alexandria database"}, "values": {"band_gap_eV": 0.0}, "ground_state": {"method": "r²SCAN", "program": "dft", "energy_above_hull_meV_per_atom": 42, "band_gap_eV": 0.0, "magnetic_order": "antiferromagnetic", "kind_of_order_is_decided_in_this_method": false}, "notes_on_the_results": {"notes": ["The remaining notes are on the crystal's structure and ground state.", "The magnetic order is undecided, since the lowest states are too close to rank with confidence.", "The ground state leaves out spin–orbit coupling, which is strong on Ru, and can change or remove the moments, and with them the order and any gap."]}, "run_times": {"this_property": ["HSE06 single point with band energies (22 atoms, 54 k-points, bands at 9 k-points, spin-polarised): 20 min on 16 vCPUs (AMD EPYC).", "HSE06 single point with band energies (22 atoms, 54 k-points, bands at 9 k-points, spin-polarised): 7.3 min on 32 vCPUs (AMD EPYC).", "PBEsol+U single point, 6 runs (22 atoms, 8 k-points, spin-polarised): 12 to 16 s each on 4 vCPUs (AMD EPYC), summing to 85 s.", "PBEsol+U search for the lowest filling of the orbitals (22 atoms, 8 k-points, spin-polarised, light settings): 43 s on 4 vCPUs (AMD EPYC).", "Together these used 9.4 vCPU-hours."]}}